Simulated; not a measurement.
{"material": "amorphous As₃₉Ge₉Se₅₂", "nominal_atomic_percent": {"As": 39.0, "Ge": 9.0, "Se": 52.0}, "how_its_cells_were_made": "A learned potential (a NEP) cooled 6 melts of about 100 atoms (starting temperature 1200 K) at 0.7 K/ps, under 0.3 GPa, and another, PET-MAD, annealed them. VASP, in r²SCAN+rVV10 without spin, then relaxed each glass's atoms and volume at 0 K. The melts were cooled under a load, which was chosen to bring six trial glasses near their measured densities. So fast a quench leaves more disorder than a real glass has, and the composition may really crystallise or unmix.", "cell": "Number 3 of 6. One cell's values scatter about the glass's.", "atoms_in_the_cell": {"As": 38, "Ge": 9, "Se": 51}, "structure": {"method": "A learned potential's quench, last relaxed in r²SCAN+rVV10 by our DFT code.", "cubic_cell_side_angstrom": 14.161, "positions_angstrom": {"As": [[5.36, 2.2, 9.76], [9.77, 10.75, 13.88], [5.35, 12.09, 13.83], [0.65, 0.77, 3.12], [5.19, 9.16, 11.34], [3.51, 12.39, 12.15], [13.79, 4.5, 10.03], [2.39, 7.02, 10.35], [0.97, 7.25, 5.75], [12.52, 10.52, 7.69], [2.04, 4.36, 12.75], [13.96, 5.13, 5.11], [0.77, 9.69, 0.81], [5.23, 3.68, 0.14], [2.06, 8.02, 3.65], [2.65, 2.16, 3.74], [9.46, 5.0, 13.37], [13.53, 0.69, 9.22], [0.3, 2.84, 11.78], [13.93, 9.61, 11.74], [3.72, 4.94, 1.75], [5.31, 8.97, 5.28], [9.97, 1.43, 6.95], [10.48, 3.54, 4.07], [3.0, 6.19, 6.75], [13.09, 3.34, 7.87], [11.41, 13.62, 9.76], [5.6, 5.84, 13.13], [6.56, 2.8, 7.64], [7.74, 6.64, 14.15], [12.94, 5.75, 13.49], [8.03, 3.0, 4.74], [10.21, 6.5, 11.49], [11.59, 8.71, 9.05], [8.83, 0.99, 1.93], [3.6, 0.83, 5.68], [1.5, 4.07, 0.99], [3.74, 1.11, 1.78]], "Ge": [[1.29, 12.38, 8.45], [4.83, 12.56, 10.07], [7.83, 5.08, 9.83], [9.72, 0.12, 12.65], [3.65, 13.11, 2.9], [9.69, 9.37, 6.17], [8.11, 7.85, 3.34], [9.69, 11.03, 3.12], [11.83, 12.07, 0.56]], "Se": [[4.72, 6.62, 5.1], [8.32, 11.8, 1.36], [3.13, 9.87, 4.82], [0.04, 11.93, 0.23], [0.39, 6.19, 1.11], [11.05, 5.93, 0.78], [6.22, 9.24, 3.05], [7.03, 2.43, 2.67], [1.56, 0.79, 0.85], [0.02, 13.88, 7.1], [12.37, 5.45, 6.9], [8.68, 11.32, 5.23], [0.7, 13.29, 10.56], [10.17, 8.78, 2.54], [4.73, 2.96, 6.05], [3.61, 12.54, 8.01], [11.72, 10.17, 10.97], [6.48, 5.21, 7.93], [3.0, 10.13, 11.66], [10.21, 4.92, 9.65], [10.41, 13.34, 7.61], [10.17, 1.32, 10.64], [8.24, 0.73, 5.45], [3.9, 11.27, 1.42], [3.73, 2.67, 12.72], [0.88, 3.35, 6.4], [6.21, 10.63, 9.77], [8.06, 1.34, 13.81], [1.89, 4.88, 9.32], [9.41, 9.69, 8.5], [3.5, 7.93, 8.38], [11.73, 12.18, 2.95], [11.77, 0.09, 13.8], [7.01, 3.3, 11.19], [11.62, 1.74, 5.2], [12.79, 3.32, 13.41], [0.71, 10.13, 7.93], [6.53, 0.07, 9.9], [10.53, 2.7, 1.86], [0.08, 9.32, 3.08], [7.94, 7.2, 10.91], [4.16, 6.98, 0.54], [1.47, 12.81, 3.87], [7.75, 5.76, 2.28], [5.21, 13.45, 4.67], [14.15, 7.54, 10.48], [8.49, 7.38, 5.65], [6.14, 9.84, 13.42], [9.01, 12.09, 12.06], [13.01, 8.77, 13.83], [12.0, 9.25, 5.66]]}}, "density": {"method": "The volume that VASP's r²SCAN+rVV10 gave after the learned potential's quench.", "known_error": "It was about 4% under the measured density in 32 chalcogenide glasses and films.", "g_per_cm3": 4.4}, "thermal_conductivity": {"method": "Calculated by the harmonic theory of Allen and Feldman, in r²SCAN+rVV10 without spin, by our plane-wave PAW DFT code. That relaxed the cell's atoms again at its volume, to 0.003 eV/Å, and found its force constants by perturbation theory, at 300 eV and Γ. They were interpolated to 4×4×4 wavevectors, with the long-ranged forces of the Born charges. A mode's diffusivity sums its couplings to the others by the heat flux, and we gave that sum's delta function a Gaussian's standard deviation of 0.41 meV, which is four spacings of the lower half of the modes. The modes have Bose–Einstein statistics, and the structure is frozen at every temperature. Anharmonicity, the long free paths of sound waves, any electrons' heat and a film's interfaces are left out.", "known_error": "It usually reads low, and it failed its check on changes. For about 35 chalcogenide glasses and films at room temperature, it gave a median of about 0.75 of the measured value, and 0.6 to 1.15 for eight in ten. Most bulk selenides read about 0.7, as did Ge₂Sb₂Te₅, the best-measured film, while one laboratory's films and two Te-rich glasses mostly read high. It followed the changes among bulk Ge–Ga–Se glasses, but among like tellurides it did worse than assuming none. Other temperatures are unchecked, and many such glasses soften or crystallise below 600 K.", "at_300_k_w_per_m_k": 0.143, "along_x_y_and_z_at_300_k_w_per_m_k": [0.128, 0.125, 0.175], "by_temperature_w_per_m_k": {"100 K": 0.128, "150 K": 0.136, "200 K": 0.14, "250 K": 0.141, "300 K": 0.143, "400 K": 0.144, "500 K": 0.144, "600 K": 0.144}}, "dielectric_response": {"method": "Perturbation theory in r²SCAN+rVV10 by our DFT code, on one shifted k-point, with the ions' part from the harmonic modes at Γ. One soft mode can dominate that part in a cell.", "known_error": "These weren't checked against measurements, and defect levels in a quenched cell's gap can inflate them. In 99 chalcogenide cells the electronic constant was a median 6% above that of a method in VASP, and the static one 9%.", "electronic_dielectric_constant": 7.77, "static_dielectric_constant": 9.57, "mean_born_charges_e": {"As": 0.94, "Ge": 2.42, "Se": -1.13}}, "run_times": ["r²SCAN+rVV10 relaxation, perturbation theory with a field and Allen–Feldman sums in our DFT code (98 atoms): 983 s on 16 vCPUs (AMD EPYC)."]}